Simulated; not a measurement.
{"formula": "CoIr2Pd", "space_group": "R-3m", "property": "electric field gradients and quadrupole couplings", "method": {"name": "r²SCAN", "program": "our DFT code", "known_error": "These runs use our DFT code's usual PAW data, as the ground state did."}, "notes": ["The gradients are for atoms at rest. Vzz is the tensor's principal value of largest size. A coupling is the size of eQVzz/h, for the isotope's tabulated quadrupole moment Q (Stone, IAEA, INDC(NDS)-0833, 2021).", "Spin–orbit coupling is left out, which can move the gradients at and beside Ir. In our tests it moved some heavy elements' by next to nothing, and Bi's in Bi₂Se₃ by over half.", "The gradients are those of the magnetic state, whose order, uneven filling of the orbitals or slight distortion can give a site a gradient or an asymmetry that the structure's symmetry forbids. Where it makes a site's atoms differ, the largest is given. An NQR line leaves out the hyperfine field of that order, which would split it.", "The remaining notes are on the crystal's structure and ground state.", "r²SCAN puts the magnetic metals Cr, Fe and Co too low in energy beside many of their compounds, so one that has been made can seem unstable, most of all where that element is among its competing phases.", "r²SCAN can give a metal moments that are too large, or that the real one lacks, and can choose the wrong order."], "caution": "Some of these results are doubtful; see the notes after them.", "structure": {"cell": {"a": 2.693, "c": 26.155}, "sites": [["Co", "3a", 0, 0, 0], ["Ir", "6c", 0, 0, 0.2551], ["Pd", "3b", 0, 0, 0.5]], "relaxed_in": "r²SCAN", "starting_structure": "a calculated one from the Alexandria database"}, "values": {"sites": {"Co": {"Vzz_1e21_V_per_m2": -4.0, "asymmetry": 0.0, "isotope": "59Co", "quadrupole_coupling_size_MHz": 40.6, "highest_NQR_line_MHz": 8.7}, "Ir": {"Vzz_1e21_V_per_m2": 4.11, "asymmetry": 0.0, "Vzz_axis": "along c", "isotope": "191Ir", "quadrupole_coupling_size_MHz": 81.1, "highest_NQR_line_MHz": 40.5}, "Pd": {"Vzz_1e21_V_per_m2": 3.05, "asymmetry": 0.0, "isotope": "105Pd", "quadrupole_coupling_size_MHz": 48.7, "highest_NQR_line_MHz": 14.6}}}, "ground_state": {"method": "r²SCAN", "program": "our DFT code", "energy_above_hull_meV_per_atom": 71, "magnetic_order": "antiferromagnetic"}, "notes_on_the_results": {"notes": ["By Löwdin's projections in our DFT code, Ir's d orbitals hold 7.94 electrons, and dxy + dx²−y² − (dxz + dyz)/2 − dz² is −0.19, with z along the axis of Vzz. These counts move charge from anions to cations, so they compare only between sites with like neighbours, and to about 0.03 electron. A positive imbalance makes Vzz more positive, but uneven p orbitals, which aren't counted, often outweigh it.", "The gradient at Pd is what is left of large parts that cancel. In our repeats of gradients over 0.3 × 10²¹ V/m² that passed our other checks, our DFT code's and VASP's sizes differed by over a quarter at 3 of 36 sites of Pd.", "The gradient at Ir is less sure than the known error says.", "At Co and Pd, a coarser mesh of k-points may change the gradient by up to a quarter, or by 0.04 × 10²¹ V/m² where it is small."]}, "run_times": {"this_property": ["Our DFT code, r²SCAN single point with electric field gradients (8 atoms, 4,096 k-points, spin-polarised): 3.0 min on 16 vCPUs (Intel Xeon).", "Our DFT code, r²SCAN single point with electric field gradients on a coarser k-mesh as a check (8 atoms, 1,728 k-points, spin-polarised): 3.7 min on 4 vCPUs (Intel Xeon).", "Our DFT code, r²SCAN single point (8 atoms, 2,700 k-points, spin-polarised): 59 s on 16 vCPUs (AMD EPYC).", "Together these used 79 vCPU-minutes."]}}